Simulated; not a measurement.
{"formula": "RbPbCo2Br8", "space_group": "R-3", "property": "electric field gradients and quadrupole couplings", "method": {"name": "r²SCAN+U+rVV10 (U = 2.3 eV on Co)", "program": "dft", "known_error": "In our tests on 74 crystals, none a known magnet or with a U, 83 quadrupole couplings lay typically 10% from the measured ones, but small ones can be far off, and in four salts with nearly degenerate d orbitals Fe's Mössbauer splittings were mostly 1.6 to 3 times too large."}, "notes": ["The gradients are for atoms at rest. Vzz is the tensor's principal value of largest size. A coupling is the size of eQVzz/h, for the isotope's tabulated quadrupole moment Q (Stone, IAEA, INDC(NDS)-0833, 2021). A site's number counts its element's sites in the structure's order.", "Spin–orbit coupling is left out, which can move the gradients at and beside Pb. In our tests it moved some heavy elements' by next to nothing, and Bi's in Bi₂Se₃ by over half.", "We haven't compared a gradient at Pb with measurement, so the known error doesn't cover it.", "The remaining notes are on the crystal's structure and ground state.", "r²SCAN+U+rVV10 can choose the wrong magnetic order, or give one to a crystal that really has none."], "caution": "Some of these results are doubtful; see the notes after them.", "structure": {"cell": {"a": 6.767, "c": 28.686}, "sites": [["Rb", "3a", 0, 0, 0], ["Pb", "3b", 0, 0, 0.5], ["Co", "6c", 0, 0, 0.2518], ["Br", "6c", 0, 0, 0.3337], ["Br", "18f", 0.0182, 0.3629, 0.5585]], "relaxed_in": "r²SCAN+U+rVV10 (U = 2.3 eV on Co)", "starting_structure": "a calculated one from the Alexandria database"}, "values": {"sites": {"Rb": {"Vzz_1e21_V_per_m2": 0.27, "asymmetry": 0.16, "isotope": "87Rb", "quadrupole_coupling_size_MHz": 0.879, "highest_NQR_line_MHz": 0.442}, "Pb": {"Vzz_1e21_V_per_m2": -1.04, "asymmetry": 0.12}, "Co": {"Vzz_1e21_V_per_m2": -1.25, "asymmetry": 0.78, "isotope": "59Co", "quadrupole_coupling_size_MHz": 12.6, "highest_NQR_line_MHz": 2.54}, "Br1": {"Vzz_1e21_V_per_m2": 16.4, "asymmetry": 0.21, "Vzz_axis": "along c (towards a neighbouring Co)", "isotope": "79Br", "quadrupole_coupling_size_MHz": 123, "highest_NQR_line_MHz": 61.8}, "Br2": {"Vzz_1e21_V_per_m2": 23.0, "asymmetry": 0.96, "isotope": "79Br", "quadrupole_coupling_size_MHz": 172, "highest_NQR_line_MHz": 98.3}}}, "ground_state": {"method": "r²SCAN+U+rVV10", "program": "dft", "energy_above_hull_meV_per_atom": 97, "magnetic_order": "antiferromagnetic", "kind_of_order_is_decided_in_this_method": false}, "notes_on_the_results": {"notes": ["By Löwdin's projections, Br1's p orbital along the axis of Vzz holds 1.75 electrons, and the two across it 1.90 each on average; Br2's p orbital along the axis of Vzz holds 1.68 electrons, and the two across it 1.89 each on average. These counts move charge from anions to cations, so they compare only between sites with like neighbours, and to about 0.03 electron. In our tests such counts followed large changes of a gradient, but not always those of about 10%.", "At Rb, Pb and Co, a coarser mesh of k-points may change the gradient by up to a quarter, or by 0.04 × 10²¹ V/m² where it is small.", "The gradients are those of the magnetic state, whose order, uneven filling of the orbitals or slight distortion can give a site a gradient or an asymmetry that the structure's symmetry forbids. Where it makes a site's atoms differ, the largest is given. Vzz runs from −22.8 to +23.0 at Br2. An NQR line leaves out the hyperfine field of that order, which would split it.", "Where the asymmetry is near 1, Vzz's sign and axis say little.", "The remaining notes are on the crystal's structure and ground state.", "The magnetic order is undecided, since the lowest states are too close to rank with confidence.", "The electrons with a U may settle in several states, and this is the lowest that a search found in this cell.", "The ground state's Fermi level lies about 0.1 eV below a gap of about 2.6 eV, with 2 holes between them for every 24 atoms.", "The crystal comes out as a metal with its U, which suits insulators: a U favours moments, and an order of charges or orbitals that would open a gap can be missed."]}, "run_times": {"this_property": ["r²SCAN+U+rVV10 single point with electric field gradients, 2 runs (24 atoms, spin-polarised): 3.5 min (120 k-points) and 26 min (280 k-points) on 16 vCPUs (Intel Xeon).", "r²SCAN+U+rVV10 single point (24 atoms, 128 k-points, spin-polarised): 3.8 min on 16 vCPUs (Intel Xeon).", "Together these used 8.8 vCPU-hours."]}}